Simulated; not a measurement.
{"formula": "GaAl(BO3)2", "space_group": "R-3", "property": "Seebeck coefficient against doping and temperature", "of": {"carriers": "electrons"}, "method": {"name": "Boltzmann equation at a constant relaxation time, on HSE06's bands with spin–orbit coupling, as our own script fitted them to its levels and r²SCAN's", "program": "The DFT code and BoltzTraP2 26.3.1", "known_error": "In our only tests with gaps over 1 eV in r²SCAN, on three oxides and TiCoSb, whose gaps reach 2.2 eV, it fell short of all 14 measured coefficients, typically by a third."}, "notes": ["BoltzTraP2 interpolated the bands from 186 k-points that symmetry leaves distinct, and misses further points near the edges by about 1 meV.", "Each mass is that of one parabolic band with as many electrons and the same conductivity or Seebeck coefficient.", "The values without an axis are for grains of all orientations side by side.", "While one sign of carrier conducts, the coefficient depends on how the relaxation time changes with energy, and not on its length. The second set of values has scattering in proportion to the density of states, which in doped crystals missed measurements by more, nearly always falling short, and sometimes had the wrong sign.", "The highest power factor is sought among the dopings of 10¹⁷ to 10²¹ per cm³ that give the coefficient the carriers' own sign, and leave the Fermi level within 0.5 eV of the gap.", "Doping only moves the Fermi level in the static crystal's bands, which is crude at 10²¹ per cm³. Phonon drag and polarons are left out, and whether the crystal can be so doped or so heated isn't calculated.", "The remaining notes are on the crystal's structure and ground state.", "The gap in r²SCAN is typically 20 to 30% too narrow, by our tests."], "structure": {"cell": {"a": 4.519, "c": 13.97}, "sites": [["Ga", "3a", 0, 0, 0], ["Al", "3b", 0, 0, 0.5], ["B", "6c", 0, 0, 0.2482], ["O", "18f", 0.0094, 0.3092, 0.2482]], "relaxed_in": "r²SCAN", "starting_structure": "a calculated one from the Alexandria database"}, "values": {"net_doping_per_cm3": [1e+18, 1e+19, 1e+20, 1e+21], "seebeck_coefficient_microvolt_per_K": {"300 K": [-530, -333, -148, -34], "600 K": [-612, -414, -221, -66], "900 K": [-659, -461, -265, -93]}, "seebeck_coefficient_with_scattering_by_density_of_states_microvolt_per_K": {"300 K": [-487, -292, -118, -16], "600 K": [-573, -375, -185, -40], "900 K": [-619, -421, -227, -63]}, "seebeck_coefficient_by_axis_microvolt_per_K": {"a": {"300 K": [-529, -332, -147, -35], "600 K": [-611, -413, -220, -67], "900 K": [-659, -461, -266, -95]}, "c": {"300 K": [-560, -363, -174, -14], "600 K": [-632, -433, -235, -33], "900 K": [-658, -460, -260, -52]}}, "conductivity_over_relaxation_time_1e18_per_ohm_m_s": {"300 K": [0.034, 0.34, 3.4, 29], "600 K": [0.033, 0.33, 3.2, 28], "900 K": [0.031, 0.31, 3.1, 27]}, "conductivity_over_relaxation_time_by_axis_1e18_per_ohm_m_s": {"a": {"300 K": [0.049, 0.49, 4.8, 41], "600 K": [0.047, 0.47, 4.6, 40], "900 K": [0.045, 0.44, 4.4, 39]}, "c": {"300 K": [0.0039, 0.04, 0.45, 4.9], "600 K": [0.0047, 0.047, 0.49, 4.3], "900 K": [0.0047, 0.047, 0.47, 3.7]}}, "fermi_level_above_the_conduction_band_bottom_eV": {"300 K": [-0.1, -0.03, 0.04, 0.27], "600 K": [-0.24, -0.12, 0.01, 0.26], "900 K": [-0.41, -0.23, -0.04, 0.25]}, "conductivity_mass_in_electron_masses": {"300 K": [0.83, 0.83, 0.84, 0.97], "600 K": [0.86, 0.86, 0.87, 0.99], "900 K": [0.9, 0.9, 0.91, 1.0]}, "seebeck_mass_in_electron_masses": {"300 K": [1.3, 1.3, 1.3, 1.1], "600 K": [1.3, 1.3, 1.2, 1.1], "900 K": [1.2, 1.2, 1.2, 1.1]}, "highest_power_factor_over_relaxation_time_1e10_W_per_m_K2_s": {"300 K": 7.4, "600 K": 18, "900 K": 29}, "doping_at_that_power_factor_per_cm3": {"300 K": 1e+20, "600 K": 3e+20, "900 K": 4e+20}, "seebeck_coefficient_at_that_power_factor_microvolt_per_K": {"300 K": -145, "600 K": -150, "900 K": -156}, "gap_of_these_bands_eV": 7.05}, "ground_state": {"method": "r²SCAN", "program": "dft", "energy_above_hull_meV_per_atom": 0, "magnetic_order": "none"}, "notes_on_the_results": {"notes": ["The bands are r²SCAN's, corrected by a fit to HSE06's own levels at 62 k-points. Near the edges the fit misses a point that is left out of it by about 1 meV, on average.", "The bands have a gap of 7.05 eV, against a gap of 5.85 eV in r²SCAN with spin–orbit coupling.", "Within 0.3 eV of their bottom, the conduction bands have minima at Γ (one valley)."]}, "run_times": {"this_property": ["r²SCAN+SOC single point with band energies, 3 runs (10 atoms, 100 k-points): from 7 s (bands at 25 k-points) to 11 s (bands at 115 k-points) on 16 vCPUs (AMD EPYC), summing to 27 s.", "r²SCAN+SOC single point with band energies, 2 runs (10 atoms, 100 k-points): 11 s (bands at 14 k-points) and 11 s (bands at 5 k-points) on 4 vCPUs (AMD EPYC).", "Gaussian-process model of a hybrid's correction to the bands, 3 runs: 1 to 2 s each on 4 vCPUs (Intel Xeon), summing to 4 s.", "HSE06+SOC single point with band energies, 2 runs (10 atoms, 4×4×4 k-mesh, light settings): 35 s (bands at 20 k-points) and 51 s (bands at 28 k-points) on 16 vCPUs (AMD EPYC).", "BoltzTraP2, band interpolation and Boltzmann transport (10 atoms, 6 bands, 186 irreducible k-points): 8 s on 4 vCPUs (Intel Xeon).", "BoltzTraP2, band interpolation and search for valleys (10 atoms, 6 bands, 186 irreducible k-points): 3 s on 4 vCPUs (Intel Xeon).", "Together these used 33 vCPU-minutes."]}}